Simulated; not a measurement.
{"formula": "Ti3SBr6Cl", "space_group": "P3m1", "property": "effective masses", "method": {"name": "r²SCAN+U+rVV10 without spin–orbit coupling or phonons, as the bare bands' conductivity masses, averaged over each edge's carriers at 300 K", "program": "The DFT code and BoltzTraP2 26.3.1"}, "notes": ["A carrier's mass is the harmonic mean over directions.", "The distance to the next band is the least at one k-point, among the states within 0.1 eV of the edge.", "The masses are averaged over magnetic domains.", "The moments are held in their order, which a real crystal may have lost at 300 K. Another order, even of nearly the same energy, can halve or double a heavy mass.", "Values are capped at 50 mₑ. A heavier mass is only rough, and the interpolation's noise can make it far too light.", "These masses can depend strongly on the U, and with the same U two codes differed by a quarter in one of our tests. Real carriers in such a crystal may hop as small polarons, which are left out.", "The remaining notes are on the crystal's structure and ground state.", "In our tests on five chlorides and bromides, the gap in r²SCAN with a U was up to 1.5 eV too narrow.", "r²SCAN+U+rVV10 can choose the wrong magnetic order, or give one to a crystal that really has none.", "A U can give moments to a compound with one d electron that really has none, as it does the metal SrVO₃, and VO₂, whose ions really pair."], "caution": "Some of these results are doubtful; see the notes after them.", "values": {"electron_mass_mₑ": 7.3, "electron_masses_by_direction_mₑ": {"in the ab plane": 4.9, "along c": "over 50"}, "electron_density_of_states_mass_mₑ": 6.9, "effective_density_of_conduction_states_at_300_K_per_cm3": 4.6e+20, "distance_to_the_next_conduction_band_of_its_spin_eV": 0.09, "hole_mass_mₑ": 17, "hole_masses_by_direction_mₑ": {"in the ab plane": 11, "along c": "over 50"}, "hole_density_of_states_mass_mₑ": 14, "effective_density_of_valence_states_at_300_K_per_cm3": 1.4e+21, "distance_to_the_next_valence_band_of_its_spin_eV": 0.02}, "structure": {"cell": {"a": 7.359, "c": 6.105}, "sites": [["Ti", "3d", 0.1601, 0.8399, 0], ["S", "1a", 0, 0, 0.2105], ["Br", "3d", 0.4974, 0.5026, 0.237], ["Br", "3d", 0.8358, 0.1642, 0.7439], ["Cl", "1b", "1/3", "2/3", 0.7774]], "relaxed_in": "r²SCAN+U+rVV10 (U = 1.4 eV on Ti)", "starting_structure": "a calculated one, made by putting other elements into a structure from the Materials Project or the Crystallography Open Database and relaxing it with the learned potential PET-OMat"}, "ground_state": {"method": "r²SCAN+U+rVV10", "program": "dft", "energy_above_hull_meV_per_atom": 18, "magnetic_order": "antiferromagnetic"}, "notes_on_the_results": {"notes": ["Electrons: 4.94 mₑ in the ab plane and 180 along c, with a harmonic mean of 7.31. Their density-of-states mass, with all bands and valleys, is 6.93 mₑ. At the edge's own wavevector, the next band of its spin lies 0.19 eV higher. Among the states within 0.1 eV of the edge, that vertical distance falls to about 0.09 eV.", "Holes: 11.4 mₑ in the ab plane and 190 along c, with a harmonic mean of 16.7. Their density-of-states mass, with all bands and valleys, is 14.5 mₑ. At the edge's own wavevector, the next band of its spin lies 0.06 eV lower. Among the states within 0.1 eV of the edge, that vertical distance falls to about 0.02 eV.", "The magnetic cell is twice as large as the crystal's primitive cell. That folds the bands, so the next band can be the same one, brought from another wavevector.", "The remaining notes are on the crystal's structure and ground state.", "In its magnetic order, a distortion shifts atoms by up to 0.01 Å, which is averaged out in the structure that is given."], "on_the_method": {"known_error": "We have no test on magnets or on bands as narrow as its electrons' and holes', whose masses depend strongly on the functional and the U, and whose real carriers often hop as small polarons."}}, "run_times": {"this_property": ["r²SCAN+U+rVV10 single point with band energies, 5 runs (22 atoms, 108 k-points, spin-polarised): from 29 s (bands at 1 k-point) to 5.8 min (bands at 320 k-points) on 16 vCPUs (Intel Xeon), summing to 17 min.", "BoltzTraP2, band interpolation and Boltzmann transport (22 atoms, 18 bands, 213 irreducible k-points): 5 s on 4 vCPUs (AMD EPYC).", "Together these used 4.6 vCPU-hours."]}}